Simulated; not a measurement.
{"formula": "LiTlAl2Br8", "space_group": "P-3", "property": "Bader charges", "method": {"name": "r²SCAN+rVV10, with Bader's analysis of the density", "program": "our DFT code", "known_error": "In our tests on over 100 crystals, our DFT code's and VASP's mean charges of an element differed by 0.01 e in the median, and by about 0.3 e at most, in perchlorates, where our DFT code's match a calculation with all the electrons."}, "notes": ["A Bader charge is not an oxidation state: in a salt it's usually smaller, and in an alloy it also counts how the atoms share the space.", "Our own script averages the atoms' charges, and gives any maximum of the density on a bond between two like atoms of a non-metal or metalloid to those atoms.", "The values leave out spin–orbit coupling.", "The remaining notes are on the crystal's structure and ground state.", "Without spin–orbit coupling, the gap in r²SCAN+rVV10 of a halide of Tl or Pb is typically about 10% too narrow.", "With spin–orbit coupling a gap in r²SCAN+rVV10 is usually too narrow, so it needn't be nearer the real one than the gap without."], "values": {"mean_charges_e": {"Li": 0.91, "Tl": 0.78, "Al": 2.36, "Br": -0.8}, "mean_basin_volumes_Å3": {"Li": 3.9, "Tl": 34.4, "Al": 5.3, "Br": 37.8}}, "structure": {"cell": {"a": 6.579, "c": 9.374}, "sites": [["Li", "1a", 0, 0, 0], ["Tl", "1b", 0, 0, 0.5], ["Al", "2d", "1/3", "2/3", 0.2496], ["Br", "2d", "1/3", "2/3", 0.4952], ["Br", "6g", 0.0007, 0.3291, 0.1752]], "relaxed_in": "r²SCAN+rVV10", "starting_structure": "a calculated one from the Alexandria database"}, "ground_state": {"method": "r²SCAN+rVV10", "program": "our DFT code", "energy_above_hull_meV_per_atom": 5, "magnetic_order": "none"}, "run_times": {"this_property": ["Our DFT code, r²SCAN+rVV10 single point with Bader charges (12 atoms, 150 k-points): 12 s on 16 vCPUs (Intel Xeon)."]}}